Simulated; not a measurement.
{"material": "amorphous SiO₂/largely crystalline HfO₂ with an oxide layer of 50% Lu and 50% Mo", "family": "dipole layers between amorphous silica and largely crystalline hafnia", "design": {"dopant": "Lu", "codopant": "Mo", "share": 50}, "added_cations_1e14_per_cm2": {"Lu": 3.63, "Mo": 3.63}, "method": "Learned potentials made this structure. NEP89 quenched the two films, and PET-MAD relaxed them, and then, with every mass set to 25 u, melted the middle of the stack at 5000 K, held it at 3200 K for 4.5 ps, cooled it to 1400 K in 9 ps and then to 100 K, and relaxed it. r²SCAN at 500 eV (PAW, Γ point, dipole correction) then relaxed it for up to 12 steps, towards 0.12 eV/Å. Atoms tagged 0 stayed where the potentials put them, and those tagged 2 moved as one body. The undoped stacks' and crystalline oxides' values were calculated beforehand in the DFT code, with the same PAW files. A threshold shift is the vacuum step of a blank, which is the same stack with a layer of HfO₂, less this stack's.", "check_against_measurements": "This method missed its check: for six elements, differences between mean shifts were 0.32 V off, where 0.25 was allowed and predicting no change gives 0.44. That supports a large change's direction, and not its size. The other quantities are unchecked. No measured shift was compared for Lu. No measured shift was compared for Mo.", "limits": "There is no silicon channel, gate metal or fixed charge, and the layer was put at the interface by hand. The potentials have no explicit long-range electrostatics. PET-MAD's energies favour large dipoles more than r²SCAN's do, so it probably exaggerates differences between layers. The slab's free faces can set its gap. The melt's height is fixed by an assumed volume for each oxide, which the added thickness mostly repeats.", "note": "This is one small glass. Its step scatters from glass to glass by 0.6 to 1.2 V, depending on the layer, so only the mean of many is a prediction. A state's shares are as the DFT code divides it among the atoms, and another division would give other shares.", "zero_of_the_shifts": "The blank only adds HfO₂ to HfO₂, which should shift nothing, yet its vacuum step lies 0.26 ± 0.05 V from that of the stack with no layer, for an unknown cause. So the zero of these shifts is unsure by about that much, and those from the blank were mostly more negative than the measured ones. This layer's mean shift is negative from the blank and positive from the stack with no layer, so the calculation doesn't show which way it moves a threshold.", "threshold_shift_of_all_cells_V": {"mean": -0.122, "standard_error": 0.081, "cells": 127, "mean_from_the_stack_with_no_layer": 0.147}, "r2SCAN": {"vacuum_step_hafnia_less_silica_eV": -1.341, "slab_gap_eV": 2.068, "highest_filled_state_shares": {"O": 0.94, "Si": 0.0, "Hf": 0.06, "Mo": 0.0, "Lu": 0.0}, "lowest_empty_state_shares": {"O": 0.37, "Si": 0.0, "Hf": 0.04, "Mo": 0.58, "Lu": 0.01}, "threshold_shift_V": 0.334, "largest_force_left_eV_per_angstrom": 0.09, "dopants": {"Lu": {"effective_coordination_number": 5.33, "oxygen_bond_angstrom": 2.216, "share_of_its_oxygens_on_Si": 0.45, "share_of_its_oxygens_on_Hf": 0.45}, "Mo": {"effective_coordination_number": 4.64, "oxygen_bond_angstrom": 1.837, "share_of_its_oxygens_on_Si": 0.05, "share_of_its_oxygens_on_Hf": 0.63}}, "Si_O_Si_bridges": 42, "oxygens_on_one_Si": 12, "O_O_bonds": 0}, "structure_from_the_learned_potentials": {"cell_angstrom": [10.5, 10.5, 30.0], "elements": "O Si O Si O O O O O O Si O Si O O O O Si O Si O O O Si O O Si O O O O Si Si Si O O Si O Si O O O O O O O Si Si Si O Si O Si Si O Si O O O O Si O Si Si O O O O O O Si O O Hf O O Hf Hf Hf Hf O Hf O O Hf O Hf Hf Hf Hf O Hf O O O Hf O O Hf Hf O O O O O O O O O O O Hf Hf O O O O O Hf O Hf Hf O Hf Hf O O O Hf O O O O O O O Hf O O O O O O O O O Mo O Lu Mo O O O O O Lu O O Lu O Mo O Lu O O O O Mo O O", "tags": "01110011101001001010010001100110000011100011000111010000011110111111101121121222211212222111122112211222212212121121222121121112222112111112121111111111111111111111111111", "positions_angstrom": [[3.092, 1.121, 7.668], [8.776, 9.693, 10.139], [5.372, 5.886, 9.747], [5.521, 1.672, 11.092], [2.183, 6.984, 5.876], [3.866, 6.94, 7.917], [1.635, 2.292, 9.589], [6.885, 5.528, 11.752], [3.906, 1.675, 10.721], [9.058, 6.115, 8.586], [4.29, 1.336, 15.104], [5.565, 9.463, 7.509], [1.804, 0.98, 8.633], [10.414, 6.502, 10.821], [3.583, 2.873, 5.854], [0.832, 9.074, 6.515], [8.866, 0.824, 9.883], [8.568, 6.41, 7.075], [2.208, 10.186, 9.527], [7.041, 9.083, 8.071], [3.903, 4.361, 8.151], [10.462, 7.772, 13.233], [1.005, 6.893, 8.188], [4.42, 4.039, 6.636], [9.868, 6.897, 6.186], [5.136, 7.863, 11.435], [9.139, 4.372, 14.354], [9.535, 0.22, 5.507], [8.294, 2.97, 8.136], [1.597, 1.214, 11.975], [5.583, 0.17, 11.71], [8.001, 0.454, 6.04], [0.483, 0.132, 6.242], [3.167, 1.306, 6.062], [6.786, 10.088, 5.302], [8.024, 4.979, 6.453], [2.843, 5.243, 11.659], [5.748, 10.099, 18.324], [7.248, 3.938, 11.988], [7.524, 7.674, 7.317], [7.779, 2.079, 5.861], [0.487, 0.898, 7.688], [7.267, 9.138, 9.662], [10.055, 5.156, 13.238], [7.997, 10.326, 7.569], [5.934, 3.531, 6.843], [3.774, 6.914, 6.273], [8.002, 2.21, 9.592], [2.372, 2.252, 11.025], [9.791, 8.643, 9.351], [7.532, 3.424, 6.785], [4.353, 5.442, 12.155], [3.947, 5.738, 9.024], [5.308, 9.598, 5.912], [4.627, 8.132, 5.561], [0.841, 7.464, 6.664], [4.285, 0.281, 5.495], [6.417, 1.755, 9.717], [5.935, 2.95, 11.98], [8.976, 9.396, 11.7], [2.107, 0.266, 13.192], [4.343, 5.45, 5.808], [10.23, 7.042, 9.296], [5.496, 6.274, 11.332], [8.207, 3.317, 10.793], [1.844, 6.142, 12.513], [2.419, 3.694, 11.708], [2.77, 5.777, 10.112], [6.693, 2.538, 17.385], [1.712, 0.873, 5.43], [0.249, 6.395, 12.438], [9.613, 3.083, 15.225], [3.737, 3.182, 22.692], [4.078, 9.79, 17.066], [3.198, 3.596, 18.823], [8.938, 8.428, 24.646], [0.894, 8.486, 15.164], [10.234, 3.177, 24.274], [2.323, 8.429, 23.174], [4.986, 3.177, 24.276], [6.458, 10.177, 22.884], [9.371, 2.932, 20.674], [5.074, 10.377, 15.102], [8.987, 6.676, 22.688], [6.86, 1.474, 19.037], [8.937, 1.43, 24.646], [10.234, 6.676, 24.274], [10.236, 10.176, 24.275], [7.572, 1.427, 23.171], [1.518, 4.876, 19.094], [2.542, 8.482, 21.025], [4.002, 3.037, 20.555], [5.029, 2.723, 14.994], [8.986, 10.176, 22.689], [3.689, 8.43, 24.65], [1.073, 8.42, 19.06], [8.302, 5.08, 18.33], [3.688, 4.934, 24.65], [2.322, 4.93, 23.175], [3.726, 6.804, 20.584], [10.453, 1.423, 21.098], [0.879, 4.928, 24.696], [3.688, 1.43, 24.649], [8.938, 4.929, 24.647], [1.209, 6.679, 22.885], [10.199, 8.233, 20.711], [8.988, 3.178, 22.688], [6.131, 8.426, 24.694], [7.374, 7.991, 17.771], [6.46, 3.177, 22.886], [2.736, 1.47, 21.017], [4.986, 10.176, 24.275], [9.438, 10.254, 20.593], [0.269, 10.151, 19.154], [6.13, 1.427, 24.697], [5.096, 8.445, 20.159], [1.209, 3.178, 22.887], [1.209, 10.179, 22.886], [7.573, 4.927, 23.171], [8.036, 10.227, 19.012], [2.321, 1.429, 23.175], [9.335, 6.357, 20.55], [5.754, 5.222, 17.865], [7.572, 8.428, 23.171], [3.7, 10.244, 20.496], [2.725, 4.923, 21.01], [10.438, 6.568, 18.834], [3.737, 10.179, 22.691], [4.985, 6.677, 24.274], [6.458, 6.677, 22.884], [3.738, 6.68, 22.69], [5.302, 5.619, 20.489], [7.995, 4.734, 21.02], [0.88, 8.428, 24.698], [7.633, 8.916, 20.964], [8.819, 2.391, 18.794], [9.092, 3.555, 17.113], [0.394, 4.028, 17.7], [0.075, 4.645, 20.528], [0.88, 1.427, 24.698], [6.046, 3.373, 19.828], [6.13, 4.926, 24.696], [9.264, 8.419, 15.268], [3.785, 1.306, 16.709], [1.824, 6.691, 15.262], [5.048, 1.223, 20.132], [3.607, 6.884, 15.705], [3.044, 1.233, 14.085], [3.892, 9.63, 10.598], [6.652, 5.083, 19.332], [7.198, 8.215, 13.473], [3.862, 5.197, 16.064], [2.913, 9.688, 18.718], [7.879, 3.877, 13.459], [2.761, 9.007, 15.764], [5.242, 9.145, 13.342], [2.53, 6.652, 18.976], [4.526, 7.308, 14.28], [4.748, 3.379, 16.953], [0.441, 8.285, 17.118], [8.724, 9.065, 13.562], [0.877, 10.145, 14.006], [9.136, 6.992, 17.022], [8.81, 5.331, 15.68], [7.815, 1.467, 21.002], [7.412, 6.837, 19.89], [4.494, 7.723, 17.062], [6.82, 8.756, 19.281], [3.12, 9.617, 12.541], [8.323, 0.133, 13.995]]}, "structure_after_r2SCAN": {"cell_angstrom": [10.5, 10.5, 30.0], "elements": "O Si O Si O O O O O O Si O Si O O O O Si O Si O O O Si O O Si O O O O Si Si Si O O Si O Si O O O O O O O Si Si Si O Si O Si Si O Si O O O O Si O Si Si O O O O O O Si O O Hf O O Hf Hf Hf Hf O Hf O O Hf O Hf Hf Hf Hf O Hf O O O Hf O O Hf Hf O O O O O O O O O O O Hf Hf O O O O O Hf O Hf Hf O Hf Hf O O O Hf O O O O O O O Hf O O O O O O O O O Mo O Lu Mo O O O O O Lu O O Lu O Mo O Lu O O O O Mo O O", "tags": "01110011101001001010010001100110000011100011000111010000011110111111101121121222211212222111122112211222212212121121222121121112222112111112121111111111111111111111111111", "positions_angstrom": [[3.092, 1.121, 7.668], [8.796, 9.708, 10.104], [5.378, 5.888, 9.737], [5.562, 1.722, 11.055], [2.183, 6.984, 5.876], [3.866, 6.94, 7.917], [1.651, 2.304, 9.575], [6.927, 5.57, 11.72], [3.951, 1.71, 10.676], [9.058, 6.115, 8.586], [4.516, 1.535, 15.019], [5.565, 9.463, 7.509], [1.804, 0.98, 8.633], [10.455, 6.568, 10.805], [3.583, 2.873, 5.854], [0.832, 9.074, 6.515], [8.887, 0.84, 9.868], [8.568, 6.41, 7.075], [2.203, 10.199, 9.541], [7.041, 9.083, 8.071], [3.903, 4.361, 8.151], [10.666, 7.966, 13.13], [1.005, 6.893, 8.188], [4.42, 4.039, 6.636], [9.868, 6.897, 6.186], [5.194, 7.907, 11.402], [9.188, 4.492, 14.303], [9.535, 0.22, 5.507], [8.294, 2.97, 8.136], [1.681, 1.271, 11.982], [5.654, 0.227, 11.674], [8.001, 0.454, 6.04], [0.483, 0.132, 6.242], [3.167, 1.306, 6.062], [6.786, 10.088, 5.302], [8.024, 4.979, 6.453], [2.888, 5.276, 11.657], [6.039, 10.337, 18.203], [7.29, 3.983, 11.957], [7.524, 7.674, 7.317], [7.779, 2.079, 5.861], [0.487, 0.898, 7.688], [7.279, 9.151, 9.659], [10.036, 5.38, 13.228], [7.997, 10.326, 7.569], [5.934, 3.531, 6.843], [3.774, 6.914, 6.273], [8.029, 2.226, 9.585], [2.421, 2.292, 10.991], [9.794, 8.662, 9.299], [7.532, 3.424, 6.785], [4.396, 5.492, 12.146], [3.947, 5.738, 9.024], [5.308, 9.598, 5.912], [4.627, 8.132, 5.561], [0.841, 7.464, 6.664], [4.285, 0.281, 5.495], [6.441, 1.79, 9.679], [5.968, 3.002, 11.943], [9.011, 9.414, 11.661], [2.274, 0.406, 13.218], [4.343, 5.45, 5.808], [10.231, 7.06, 9.276], [5.535, 6.311, 11.31], [8.246, 3.338, 10.775], [1.894, 6.166, 12.52], [2.487, 3.726, 11.681], [2.779, 5.81, 10.114], [7.088, 2.798, 17.271], [1.712, 0.873, 5.43], [0.328, 6.528, 12.405], [9.796, 3.233, 15.128], [4.02, 3.398, 22.552], [4.379, 9.968, 16.959], [3.475, 3.794, 18.674], [9.221, 8.644, 24.506], [1.08, 8.626, 15.137], [10.518, 3.393, 24.134], [2.606, 8.645, 23.033], [5.27, 3.393, 24.136], [6.741, 10.393, 22.744], [9.675, 3.161, 20.545], [5.274, 10.558, 14.986], [9.27, 6.892, 22.548], [7.148, 1.654, 18.928], [9.22, 1.646, 24.506], [10.517, 6.892, 24.134], [10.519, 10.392, 24.135], [7.855, 1.643, 23.03], [1.765, 5.09, 18.926], [2.822, 8.684, 20.889], [4.246, 3.226, 20.41], [5.258, 2.922, 14.895], [9.27, 10.392, 22.549], [3.972, 8.646, 24.51], [1.346, 8.658, 18.932], [8.645, 5.25, 18.326], [3.971, 5.15, 24.51], [2.605, 5.146, 23.034], [3.989, 7.02, 20.425], [10.729, 1.657, 21.013], [1.162, 5.143, 24.556], [3.971, 1.646, 24.509], [9.221, 5.145, 24.507], [1.492, 6.895, 22.745], [10.46, 8.453, 20.546], [9.271, 3.394, 22.548], [6.414, 8.642, 24.554], [7.639, 8.246, 17.608], [6.743, 3.393, 22.745], [2.996, 1.674, 20.87], [5.269, 10.392, 24.135], [9.726, 10.491, 20.454], [0.617, 10.419, 19.078], [6.413, 1.643, 24.557], [5.378, 8.65, 19.987], [1.492, 3.394, 22.747], [1.492, 10.395, 22.746], [7.856, 5.143, 23.031], [8.336, 10.422, 18.862], [2.604, 1.645, 23.035], [9.631, 6.559, 20.414], [6.146, 5.44, 17.697], [7.855, 8.644, 23.031], [3.977, 10.46, 20.364], [3.035, 5.141, 20.85], [10.77, 6.744, 18.724], [4.02, 10.394, 22.551], [5.268, 6.892, 24.134], [6.741, 6.893, 22.744], [4.021, 6.896, 22.55], [5.637, 5.928, 20.321], [8.254, 4.945, 20.896], [1.163, 8.644, 24.558], [7.885, 9.145, 20.842], [9.124, 2.498, 18.718], [9.262, 3.661, 17.024], [0.587, 4.21, 17.619], [0.384, 4.856, 20.436], [1.163, 1.643, 24.558], [6.26, 3.583, 19.664], [6.413, 5.142, 24.556], [9.44, 8.382, 15.178], [4.088, 1.506, 16.64], [2.001, 6.839, 15.284], [5.326, 1.424, 20.033], [3.802, 7.076, 15.693], [3.245, 1.417, 14.028], [3.916, 9.677, 10.585], [6.94, 5.274, 19.22], [7.303, 8.233, 13.461], [4.043, 5.394, 16.12], [3.203, 9.877, 18.596], [7.957, 3.922, 13.413], [2.98, 9.113, 15.761], [5.39, 9.221, 13.286], [2.831, 6.867, 18.797], [4.636, 7.383, 14.195], [5.047, 3.607, 16.855], [0.567, 8.546, 17.059], [8.841, 9.072, 13.521], [1.076, 10.333, 14.103], [9.338, 7.087, 16.964], [8.825, 5.401, 15.655], [8.081, 1.68, 20.87], [7.766, 7.078, 19.702], [4.861, 7.944, 16.921], [7.112, 8.949, 19.158], [3.235, 9.715, 12.575], [8.47, 0.14, 13.994]]}, "run_times": ["melt and quench of 2 cells with the learned potential PET-MAD, 64 runs (170 atoms): 2,502 to 6,261 s each on 4 vCPUs (AMD EPYC, Intel Xeon).", "r²SCAN relaxation, 128 runs (170 atoms): 121 to 1,230 s each on 16 vCPUs (AMD EPYC, Intel Xeon).", "HSE06 single point, 4 runs (170 atoms): 420 to 879 s each on 16 vCPUs (AMD EPYC)."]}